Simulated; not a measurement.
{"formula": "Sc5CoRh4", "space_group": "P4/mmm", "property": "magnetocrystalline anisotropy and orbital moments", "method": {"name": "r²SCAN with spin–orbit coupling, in the projected form, by second variation, summed by tetrahedra", "program": "dft", "known_error": "On 20 ferromagnetic metals in our tests, given their measured structures and orders, it had the measured easy direction for 16 and the anisotropy constant within a factor of two for 10, but another order can reverse its sign. r²SCAN has no unique form for spins that can tilt. On 60 random magnets with small cells, in the DFT code but with smearing, older PAW data and coarser k-meshes, the spin–orbit part in its multicollinear form, which we trust less, differed from the projected form's by a median of 21%, and had the other sign for 6. In the projected form, second variation came within 10% of self-consistent runs for 56 of the 58 of those that had both."}, "notes": ["The anisotropy is for 0 K, and includes the dipolar energy. We haven't tested the orbital moments against measurements.", "An element's sites are numbered as they come in the structure.", "The remaining notes are on the crystal's structure and ground state.", "r²SCAN can give a metal moments that are too large, or that the real one lacks, and can choose the wrong order."], "caution": "The crystal's structure or ground state is in some doubt; see the notes after the results.", "structure": {"cell": {"a": 3.202, "c": 15.932}, "sites": [["Sc", "1a", 0, 0, 0], ["Sc", "2g", 0, 0, 0.2022], ["Sc", "2g", 0, 0, 0.404], ["Co", "1d", 0.5, 0.5, 0.5], ["Rh", "2h", 0.5, 0.5, 0.1007], ["Rh", "2h", 0.5, 0.5, 0.3017]], "relaxed_in": "r²SCAN", "starting_structure": "a calculated one from the Alexandria database"}, "values": {"anisotropy_constant_MJ_per_m3": -0.015, "anisotropy_energy_meV_per_magnetic_atom": -0.015, "easy_plane_at_right_angles_to": "c", "direction_is_clear_of_the_k_point_error": false, "orbital_moments_μB": {"spins along c": {"Sc3": -0.006, "Co": 0.042, "Rh2": 0.004}, "spins along a": {"Sc3": -0.006, "Co": 0.043, "Rh2": 0.0}}}, "ground_state": {"method": "r²SCAN", "program": "dft", "energy_above_hull_meV_per_atom": 0, "magnetic_order": "antiferromagnetic", "kind_of_order_is_decided_in_this_method": false}, "notes_on_the_results": {"notes": ["In the calculated order, spins are parallel out to 14.32 Å, and opposed in all of the Co–Co pairs at 15.93 Å and in none at 16.01 Å. The real crystal's pattern can be another.", "Spin–orbit coupling is added to the collinear state by second variation. In r²SCAN the spin moments within atomic spheres are Sc3 ±0.17, Co ±1.28 μB.", "The spins come out lying in the plane at right angles to c. Along c they cost 0.0153 meV per magnetic atom more, so K = −0.0150 MJ/m³, to within about 0.0215 from the k-points and how they are summed. K is too near its error, so which direction is easier isn't settled.", "In meV per magnetic atom, the energy along a less that along c is made of −0.0102 from spin–orbit coupling in second variation with smearing, −0.0002 from removing the smearing and −0.0049 from the dipolar fields between the atoms (without a sample's shape). Half the change in each element's spin–orbit energy is Sc −0.0053, Co −0.0237, Rh +0.0193. That splits what two elements cause together equally between them, and would add up to the first part if second order were exact.", "Orbital moments are means over a site's atoms, projected on orthogonalised (Löwdin) atomic orbitals, in second variation, and positive where parallel to the atom's spin.", "The dipolar part is summed over the spin density of the run without spin–orbit coupling. It leaves out each atom's field on itself, taking an atom to be all the points that lie nearest to it. With touching spheres as the atoms, it would be −0.0034 meV per magnetic atom, in place of −0.0049.", "In its projected form, r²SCAN sees the spin density only along the direction that is being tested, so a tilt of the spins away from that direction has no exchange field.", "The finest k-mesh has 1,296 points. The directions' energies are summed on it by tetrahedra, which have no smearing but converge more slowly with the k-mesh. The density, the spin and orbital moments and the elements' shares have a Gaussian smearing of 0.1 eV. The PAW data and the cutoff, of 561 eV, are the defaults of the DFT code.", "The remaining notes are on the crystal's structure and ground state.", "The magnetic order is undecided, since the lowest states are too close to rank with confidence."]}, "run_times": {"this_property": ["r²SCAN single point (20 atoms, 162 k-points, spin-polarised): 61 s on 8 vCPUs (Intel Xeon).", "NumPy and SciPy, dipolar sum over the spin density: 14 s on 8 vCPUs (Intel Xeon).", "r²SCAN single point with force-theorem magnetic anisotropy, continued from the converged state, 2 runs (20 atoms, 162 k-points, spin-polarised): 2.1 min and 6.4 min (1,296-point k-mesh for the non-self-consistent bands) on 8 vCPUs (Intel Xeon).", "Together these used 78 vCPU-minutes."]}}